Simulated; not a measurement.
{"formula": "Sn2P2S6", "space_group": "Pc", "property": "an insulator's quasiparticle gap, as photoemission measures it", "method": {"name": "G₀W₀, starting from the crystal as relaxed in r²SCAN", "program": "dft", "settings": {"start": "PBE"}, "as_run": ["G₀W₀ from PBE, by the DFT code, on the structure that r²SCAN relaxed in the DFT code, with the screening's full dependence on frequency and without spin–orbit coupling or phonons."], "by_quantity": ["band gap, least direct gap: G₀W₀ from PBE"], "in_general": "One step of many-body perturbation theory corrects a starting functional's band edges for screened exchange and correlation. Excitons, phonons and spin–orbit coupling, which usually lower absorption edges, are left out. Started from r²SCAN it averaged 0.1 eV above 24 simple solids' measured gaps, and started from HSE06 0.3, scattering by 0.2. From r²SCAN, shallow filled d levels left gaps too narrow, by 1.4 eV in CuCl and 0.5 in ZnO, probably partly because our basis is incomplete. The DFT code calculates the quasiparticle levels. Our own scripts extrapolate them in plane waves and k-points, interpolate the corrections onto the crystal's denser bands, and for heavy atoms may estimate spin–orbit coupling from its effect in r²SCAN.", "caveats": ["One step of GW depends on its start. From PBE it usually leaves gaps too narrow, most with shallow filled d levels, or where it more than doubles PBE's gap."]}, "notes": ["G₀W₀ from PBE, by the DFT code, on the structure that r²SCAN relaxed in the DFT code, with the screening's full dependence on frequency and without spin–orbit coupling or phonons."], "caution": "Some of these results are doubtful; see the notes after them.", "values": {"band_gap_by_G₀W₀_from_PBE_in_eV": 3.08, "least_direct_gap_by_G₀W₀_from_PBE_in_eV": 3.16, "excess_of_the_least_direct_gap_over_the_band_gap_by_G₀W₀_from_PBE_in_eV": 0.09}, "structure": {"cell": {"a": 6.601, "b": 7.577, "c": 11.885, "beta": 123.88}, "sites": [["Sn", "2a", 0, 0.1042, 0], ["Sn", "2a", 0.4599, 0.3623, 0.5175], ["P", "2a", 0.08, 0.3628, 0.6414], ["P", "2a", 0.3289, 0.1435, 0.7708], ["S", "2a", 0.101, 0.0527, 0.2494], ["S", "2a", 0.3121, 0.4507, 0.1524], ["S", "2a", 0.4889, 0.0681, 0.6723], ["S", "2a", 0.5569, 0.2309, 0.9612], ["S", "2a", 0.8575, 0.2513, 0.4562], ["S", "2a", 0.905, 0.4525, 0.726]], "relaxed_in": "r²SCAN", "starting_structure": "a measured one from the Crystallography Open Database"}, "notes_on_the_results": {"notes": ["Band gap by G₀W₀: 3.08 eV, indirect, from a point near k = (0.07, 0.3, −0.07) to a point near k = (0.5, 0.25, −1). The least direct gap is 3.16 eV, at the zone-boundary point k = (0.5, 0, −1). Here k is in the reciprocal axes of the conventional cell.", "In PBE, G₀W₀'s two edge states lie 2.12 eV apart. With bare exact exchange in place of PBE's exchange and correlation they would lie 7.8 eV apart, so screening takes back 4.7 eV. The quasiparticles' weights Z are 0.75 at the top and 0.78 at the bottom.", "Convergence: 16 k-points, with the screening and the empty bands cut off at 100 eV, give an unconverged 2.91 eV. Extrapolating the mesh, from 8 and 16 points, changes that by 0.00 eV. Extrapolating the basis, by runs with harder PAW files and cutoffs of up to 260 eV on a coarser mesh, and by a remainder that is fitted to higher cutoffs in small cells, changes it by +0.17 eV. An edge lies between the mesh's points, where the correction is interpolated. The numerical error is about ±0.06 eV, mostly from the basis.", "Spin–orbit coupling narrows r²SCAN's gap by 0.04 eV."], "on_the_method": {"caveats": ["An edge lies between the mesh's points, where the correction is interpolated. The numerical error is about ±0.06 eV, mostly from the basis."], "uncertainty_of_the_calculation": {"band gap": "0.06 eV"}}}, "run_times": {"this_calculation": ["G₀W₀@PBE quasiparticle energies with their ground state, 3 runs (20 atoms): from 4.3 min (2 k-points, 2,465 bands, 165 eV screening cutoff) to 14 min (16 k-points, 1,195 bands, 100 eV screening cutoff) on 16 vCPUs (AMD EPYC), summing to 25 min.", "G₀W₀@PBE quasiparticle energies with their ground state, 2 runs (20 atoms, 2 k-points): 2.7 min (1,195 bands, 100 eV screening cutoff) and 11 min (1,296 bands, 105 eV screening cutoff) on 4 vCPUs (Intel Xeon).", "G₀W₀@PBE quasiparticle energies with their ground state (20 atoms, 2 k-points, 4,788 bands, 260 eV screening cutoff): 12 min on 60 vCPUs (Intel Xeon).", "r²SCAN single point with band energies, 2 runs (20 atoms, 24 k-points): 16 s (bands at 4 k-points) and 17 s (bands at 2 k-points) on 4 vCPUs (Intel Xeon).", "r²SCAN+SOC single point with band energies (20 atoms, 24 k-points, with a search for the band edges over many further k-points): 25 s on 16 vCPUs (AMD EPYC).", "Together these used 19 vCPU-hours."]}}